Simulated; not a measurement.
{"formula": "YbCuSb", "space_group": "P6_3/mmc", "property": "electric field gradients and quadrupole couplings", "method": {"name": "r²SCAN", "program": "dft", "known_error": "In our tests on 74 crystals, 83 quadrupole couplings of various elements lay typically 10% from the measured ones, and within 25% four times in five, though small ones can be far off."}, "notes": ["The gradients are for atoms at rest. Vzz is the tensor's principal value of largest size. A coupling is the size of eQVzz/h, for the isotope's tabulated quadrupole moment Q (Stone, IAEA, INDC(NDS)-0833, 2021).", "Spin–orbit coupling is left out, which can move the gradients at and beside Yb and Sb. In our tests it moved some heavy elements' by next to nothing, and Bi's in Bi₂Se₃ by over half.", "The remaining notes are on the crystal's structure and ground state.", "r²SCAN binds trivalent Yb too weakly, by about 0.6 eV for each Yb atom beyond its usual error, and divalent YbCl₂ by 0.4, in our tests against measurement."], "caution": "Some of these results are doubtful; see the notes after them.", "structure": {"cell": {"a": 4.425, "c": 7.892}, "sites": [["Yb", "2a", 0, 0, 0], ["Cu", "2c", "1/3", "2/3", 0.25], ["Sb", "2d", "1/3", "2/3", 0.75]], "relaxed_in": "r²SCAN", "starting_structure": "a calculated one from the Materials Project"}, "values": {"sites": {"Yb": {"Vzz_1e21_V_per_m2": null}, "Cu": {"Vzz_1e21_V_per_m2": 5.51, "asymmetry": 0.0, "Vzz_axis": "along c", "isotope": "63Cu", "quadrupole_coupling_size_MHz": 29.3, "highest_NQR_line_MHz": 14.7}, "Sb": {"Vzz_1e21_V_per_m2": -7.35, "asymmetry": 0.0, "isotope": "121Sb", "quadrupole_coupling_size_MHz": 96.4, "highest_NQR_line_MHz": 28.9}}}, "ground_state": {"method": "r²SCAN", "program": "dft", "energy_above_hull_meV_per_atom": 0, "magnetic_order": "none"}, "notes_on_the_results": {"notes": ["In 10²¹ V/m², Vzz comes out as −0.38 (asymmetry 0.00) at Yb. That isn't given as a value, since the f shell may be partly filled, and this calculation can't be relied on for which of its orbitals are filled.", "By Löwdin's projections, Cu's d orbitals hold 9.78 electrons, and dxy + dx²−y² − (dxz + dyz)/2 − dz² is −0.05, with z along the axis of Vzz. These counts move charge from anions to cations, so they compare only between sites with like neighbours, and to about 0.03 electron. A positive imbalance makes Vzz more positive, but uneven p orbitals, which aren't counted, often outweigh it.", "At Sb, a coarser mesh of k-points may change the gradient by up to a quarter, or by 0.04 × 10²¹ V/m² where it is small.", "The remaining notes are on the crystal's structure and ground state.", "r²SCAN puts ytterbium's filled 4f states too high, which often closes a gap. In that functional the crystal's electrons nearly fill whole bands, so the real one may well be a semiconductor.", "Spin–orbit coupling takes the ground state's density of states at the Fermi level from 0.25 to 1.57 per eV per atom. So large a change may come from a sharp peak, and is then unreliable."]}, "run_times": {"this_property": ["r²SCAN single point with electric field gradients (6 atoms, 3,971 k-points): 19 s on 16 vCPUs (AMD EPYC).", "r²SCAN single point with electric field gradients (6 atoms, 1,800 k-points): 32 s on 4 vCPUs (AMD EPYC).", "r²SCAN single point (6 atoms, 847 k-points): 23 s on 4 vCPUs (AMD EPYC).", "Together these used 8.7 vCPU-minutes."]}}